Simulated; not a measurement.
{"formula": "ScTiZnGa", "space_group": "F-43m", "property": "magnetic ground state among collinear orders", "method": {"name": "r²SCAN", "program": "dft", "known_error": "On metals with no moment on V to Ni or in an f shell in our tests, it told rightly whether a magnet has a net moment or is an antiferromagnet in 4 of 7, gave moments to 7 of 18 that have no magnetic order, and made weak magnets' moments several times too large. Its competing phases and elements may have used any of our builds. Put on one zero, their energies agreed within 0.13 meV per atom in nine of ten, but about one magnetic run in fifty ended in another state."}, "notes": ["The moments are spins alone, and a site's is that within a sphere whose radius is about 0.4 of its atom's shortest bond.", "r²SCAN can give a metal moments that are too large, or that the real one lacks, and can choose the wrong order."], "caution": "Some of these results are doubtful; see the notes after them.", "values": {"magnetic_order": "antiferromagnetic", "kind_of_order_is_decided_in_this_method": true, "net_moment_μB_per_formula_unit": 0.0, "site_moments_μB": {"Ti": [1.03, -1.03]}, "list_of_orders": [{"order": "the ground state's order (spins opposed in 2/3 of the Ti–Ti pairs at 4.59 Å and 1/3 at 6.49 Å)", "energy_meV_per_magnetic_atom": -62}, {"order": "spins opposed in 2/3 of the Ti–Ti pairs at 4.59 Å and none at 6.49 Å", "energy_meV_per_magnetic_atom": -54}, {"order": "spins opposed in half of the Ti–Ti pairs at 4.59 Å and all at 6.49 Å", "energy_meV_per_magnetic_atom": -14.8}, {"order": "parallel spins", "energy_meV_per_magnetic_atom": 0}]}, "structure": {"cell": {"a": 6.484}, "sites": [["Sc", "4a", 0, 0, 0], ["Ti", "4b", 0.5, 0.5, 0.5], ["Zn", "4c", 0.25, 0.25, 0.25], ["Ga", "4d", 0.75, 0.75, 0.75]], "relaxed_in": "r²SCAN", "starting_structure": "a calculated one from the Open Quantum Materials Database"}, "ground_state": {"method": "r²SCAN", "program": "dft", "energy_above_hull_meV_per_atom": 79}, "notes_on_the_results": {"notes": ["By their coarse meshes of k-points, the list's energies can be several meV off.", "Spins are opposed in 2/3 of the Ti–Ti pairs at 4.58 Å and in 1/3 at 6.48 Å.", "This is the lowest state found from five collinear starts. The list's distances and energies, per Ti, are from rougher runs with fewer k-points, on the structure relaxed from parallel spins. With the two compared states relaxed and with the full k-points, this state lies 64 meV per Ti below parallel spins. The list leaves out the state without moments, which lies at +16.3.", "In its magnetic order, a distortion strains the crystal by up to 2.8%, which is averaged out in the structure that is given."]}}